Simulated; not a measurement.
{"formula": "CaAu3", "space_group": "Pmmn", "property": "Mössbauer parameters", "of": {"nucleus": "197Au"}, "method": {"name": "r²SCAN", "program": "dft", "known_error": "Those of linear gold(I) were 11 to 38% too small, and those of square-planar gold(III) up to 1.9 mm/s off, most of all where the measured one is near zero."}, "notes": ["Spin–orbit coupling is left out, which can move the gradients at and beside Au. In our tests it moved some heavy elements' by next to nothing, and Bi's in Bi₂Se₃ by over half.", "The line was fitted to shifts from −1.47 to +2.45 mm/s, so one outside that range may be further off."], "caution": "The crystal's structure or ground state is in some doubt; see the notes after the results.", "values": {"sites": {"Au1": {"isomer_shift_mm_per_s": null, "quadrupole_splitting_mm_per_s": 2.14, "Vzz_1e21_V_per_m2": 19.9, "asymmetry": 0.29, "Vzz_axis": "along b (towards a neighbouring Ca)"}, "Au2": {"isomer_shift_mm_per_s": null, "quadrupole_splitting_mm_per_s": -0.9, "Vzz_1e21_V_per_m2": -8.49, "asymmetry": 0.1, "Vzz_axis": "along b (towards a neighbouring Au)"}}}, "structure": {"origin_choice": 2, "cell": {"a": 5.024, "b": 5.918, "c": 5.306}, "sites": [["Ca", "2a", 0.25, 0.25, 0.1588], ["Au", "2b", 0.25, 0.75, 0.1839], ["Au", "4e", 0.25, 0.5023, 0.6661]], "relaxed_in": "r²SCAN", "starting_structure": "a calculated one from the Alexandria database"}, "ground_state": {"method": "r²SCAN", "program": "dft", "energy_above_hull_meV_per_atom": 32, "magnetic_order": "none"}, "notes_on_the_results": {"notes": ["The parameters are for atoms at rest. Velocities are for the γ ray of 77.3 keV. The splitting has the sign of eQVzz, for the ground level's tabulated quadrupole moment Q of +547 mb (Stone, IAEA, INDC(NDS)-0833, 2021). A site's number counts its element's sites in the structure's order.", "At Au1 the isomer shift comes out as +2.92 mm/s.", "At Au2 the isomer shift comes out as +2.79 mm/s.", "By Löwdin's projections in the DFT code, Au1's d orbitals hold 9.74 electrons, and dxy + dx²−y² − (dxz + dyz)/2 − dz² is +0.02, with z along the axis of Vzz; Au2's d orbitals hold 9.73 electrons, and dxy + dx²−y² − (dxz + dyz)/2 − dz² is +0.01, with z along the axis of Vzz. These counts move charge from anions to cations, so they compare only between sites with like neighbours, and to about 0.03 electron. A positive imbalance makes Vzz more positive, but uneven p orbitals, which aren't counted, often outweigh it.", "The isomer shift is against a source in Pt, from the density at the nucleus by a straight line that is fitted to the measured shifts of 12 sites. It misses those by nearly a fifth of their range, so the shift isn't given as a value.", "The remaining notes are on the crystal's structure and ground state.", "Learned potentials relaxed some other structures of this formula and put them higher, and DFT didn't calculate them, so one may still be lower."]}, "run_times": {"this_property": ["r²SCAN single point with electric field gradients (8 atoms, 2,420 k-points): 2.5 min on 4 vCPUs (Intel Xeon).", "r²SCAN single point with electric field gradients on a coarser k-mesh as a check (8 atoms, 1,152 k-points): 1.7 min on 4 vCPUs (Intel Xeon).", "r²SCAN single point (8 atoms, 560 k-points): 22 s on 4 vCPUs (Intel Xeon).", "Together these used 18 vCPU-minutes."]}}